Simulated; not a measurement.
{"material": "amorphous SiO₂/largely crystalline HfO₂ with an oxide layer of 50% P and 50% U", "family": "dipole layers between amorphous silica and largely crystalline hafnia", "design": {"dopant": "U", "codopant": "P", "share": 50}, "added_cations_1e14_per_cm2": {"P": 3.63, "U": 3.63}, "method": "Learned potentials made this structure. NEP89 quenched the two films, and PET-MAD relaxed them, and then, with every mass set to 25 u, melted the middle of the stack at 5000 K, held it at 3200 K for 4.5 ps, cooled it to 1400 K in 9 ps and then to 100 K, and relaxed it. r²SCAN at 500 eV (PAW, Γ point, dipole correction) then relaxed it for up to 12 steps, towards 0.12 eV/Å. Atoms tagged 0 stayed where the potentials put them, and those tagged 2 moved as one body. The undoped stacks' and crystalline oxides' values were calculated beforehand in the DFT code, with the same PAW files. A threshold shift is the vacuum step of a blank, which is the same stack with a layer of HfO₂, less this stack's. In trials with P alone, no chain of bonds joined the silica to the hafnia in 3 of 16 cells. The shift of such a cell is that of two separate faces with the oxide between them, and not of a bonded gate stack.", "check_against_measurements": "This method missed its check: for six elements, differences between mean shifts were 0.32 V off, where 0.25 was allowed and predicting no change gives 0.44. That supports a large change's direction, and not its size. The other quantities are unchecked. No measured shift was compared for P. No measured shift was compared for U.", "limits": "There is no silicon channel, gate metal or fixed charge, and the layer was put at the interface by hand. The potentials have no explicit long-range electrostatics. PET-MAD's energies favour large dipoles more than r²SCAN's do, so it probably exaggerates differences between layers. The slab's free faces can set its gap. The melt's height is fixed by an assumed volume for each oxide, which the added thickness mostly repeats.", "note": "This is one small glass. Its step scatters from glass to glass by 0.6 to 1.2 V, depending on the layer, so only the mean of many is a prediction. A state's shares are as the DFT code divides it among the atoms, and another division would give other shares.", "zero_of_the_shifts": "The blank only adds HfO₂ to HfO₂, which should shift nothing, yet its vacuum step lies 0.26 ± 0.05 V from that of the stack with no layer, for an unknown cause. So the zero of these shifts is unsure by about that much, and those from the blank were mostly more negative than the measured ones.", "threshold_shift_of_all_cells_V": {"mean": -0.467, "standard_error": 0.073, "cells": 119, "mean_from_the_stack_with_no_layer": -0.19}, "r2SCAN": {"vacuum_step_hafnia_less_silica_eV": -1.631, "slab_gap_eV": 1.62, "highest_filled_state_shares": {"Si": 0.0, "O": 0.96, "Hf": 0.01, "P": 0.03, "U": 0.0}, "lowest_empty_state_shares": {"Si": 0.0, "O": 0.09, "Hf": 0.0, "P": 0.0, "U": 0.91}, "threshold_shift_V": 0.03, "largest_force_left_eV_per_angstrom": 0.324, "dopants": {"P": {"effective_coordination_number": 3.89, "oxygen_bond_angstrom": 1.538, "share_of_its_oxygens_on_Si": 0.19, "share_of_its_oxygens_on_Hf": 0.56}, "U": {"effective_coordination_number": 4.05, "oxygen_bond_angstrom": 1.983, "share_of_its_oxygens_on_Si": 0.29, "share_of_its_oxygens_on_Hf": 0.24}}, "Si_O_Si_bridges": 44, "oxygens_on_one_Si": 8, "O_O_bonds": 0}, "structure_from_the_learned_potentials": {"cell_angstrom": [10.5, 10.5, 30.0], "elements": "Si Si Si Si O Si O O O O O O O O Si O Si O O O O Si Si O Si O Si Si O Si O Si O O Si O O Si Si O Si O O O Si O Si O O O O O O O O Si O O O Si O O O O O O Si O O O Si O O O O Hf Hf Hf O O Hf O Hf O Hf O O Hf O O Hf Hf O O Hf Hf O O Hf Hf O O O O Hf O O Hf O Hf O O Hf O O O O O O O Hf O O O O Hf Hf O O O O O Hf Hf O O O O O O O O Hf Hf O P O P O O O O O U O O O O O O O U O O O O P P O O U U O O", "tags": "101101010100101010011001100100000010100100011100110111110010110101011110122222222111122111122121111111221112212121212212111211212211122212122222111111111111111111111111111111", "positions_angstrom": [[5.46, 1.458, 13.652], [0.029, 0.477, 6.034], [4.392, 1.221, 10.685], [1.473, 0.988, 9.701], [0.359, 4.674, 5.394], [10.065, 3.367, 10.484], [9.82, 3.483, 7.416], [9.159, 1.425, 14.758], [0.684, 6.24, 7.604], [6.827, 9.57, 11.718], [0.181, 1.954, 5.382], [3.672, 9.9, 7.686], [0.028, 7.198, 9.981], [10.15, 7.222, 5.405], [4.576, 3.86, 9.336], [7.643, 7.976, 5.483], [10.377, 5.949, 8.981], [6.54, 6.491, 7.281], [8.519, 3.264, 5.114], [5.007, 10.461, 9.873], [1.377, 8.322, 11.983], [5.299, 6.483, 8.293], [2.772, 0.63, 7.084], [3.116, 6.521, 11.244], [8.363, 9.797, 11.327], [7.267, 3.893, 7.336], [9.726, 9.904, 8.554], [3.15, 4.98, 11.666], [4.418, 3.445, 7.785], [9.18, 8.419, 5.91], [9.658, 9.838, 5.234], [4.358, 3.107, 6.214], [4.987, 6.878, 5.203], [2.139, 1.494, 8.312], [0.258, 4.788, 12.852], [1.559, 10.446, 6.242], [0.386, 2.752, 16.186], [0.732, 6.16, 5.974], [6.57, 6.749, 5.693], [5.231, 7.99, 8.897], [3.713, 6.039, 5.865], [9.44, 8.628, 7.529], [3.912, 6.239, 7.469], [5.135, 2.508, 10.015], [4.246, 9.265, 9.089], [0.377, 4.62, 9.799], [8.556, 4.02, 8.291], [9.779, 0.637, 7.478], [7.061, 1.681, 13.489], [6.39, 7.084, 13.136], [2.232, 6.563, 5.472], [4.32, 4.694, 12.747], [5.456, 5.251, 9.352], [9.245, 8.537, 11.793], [8.623, 3.232, 9.706], [0.001, 7.581, 11.573], [7.074, 5.351, 5.043], [8.817, 5.601, 8.614], [9.846, 3.704, 12.055], [9.993, 3.36, 5.805], [0.394, 2.013, 10.3], [2.762, 1.017, 10.69], [3.708, 4.437, 5.517], [0.659, 10.089, 9.368], [3.584, 1.677, 6.126], [1.782, 4.546, 12.411], [7.146, 3.866, 5.711], [3.269, 4.17, 10.254], [3.023, 8.771, 10.013], [8.599, 10.039, 9.722], [2.912, 8.102, 11.491], [5.812, 2.971, 5.481], [5.996, 5.877, 18.911], [0.713, 6.658, 24.904], [7.717, 6.658, 24.897], [4.216, 0.039, 23.427], [5.966, 2.704, 24.527], [7.716, 0.041, 23.428], [5.966, 4.174, 23.135], [9.468, 6.702, 22.942], [9.465, 2.703, 24.534], [5.95, 3.01, 18.867], [4.147, 9.531, 19.775], [9.485, 10.448, 19.556], [0.814, 9.515, 19.639], [5.967, 6.702, 22.942], [9.467, 4.174, 23.143], [4.165, 4.233, 19.408], [3.842, 5.064, 17.322], [4.293, 5.496, 21.062], [7.498, 9.777, 19.501], [7.716, 5.289, 23.424], [7.712, 3.851, 24.955], [0.776, 5.472, 21.299], [0.716, 5.291, 23.43], [9.3, 1.736, 16.97], [10.433, 8.333, 18.204], [5.884, 8.402, 19.228], [0.659, 4.182, 19.484], [2.48, 1.693, 20.802], [7.659, 0.308, 21.31], [8.018, 8.653, 17.818], [2.463, 1.454, 22.945], [2.465, 9.427, 23.143], [9.489, 1.649, 20.745], [2.35, 5.616, 19.259], [7.636, 2.985, 16.847], [0.714, 0.041, 23.43], [5.968, 1.451, 22.944], [6.08, 6.921, 20.794], [2.462, 6.705, 22.946], [6.311, 8.104, 15.763], [4.216, 5.29, 23.426], [2.514, 3.116, 19.216], [4.218, 6.656, 24.9], [4.331, 2.822, 20.91], [9.465, 9.426, 23.138], [4.217, 3.849, 24.953], [2.465, 0.264, 19.315], [5.967, 9.423, 23.138], [6.158, 1.872, 20.87], [7.88, 2.797, 20.854], [7.645, 5.653, 21.344], [0.715, 1.408, 24.905], [9.693, 5.508, 19.252], [9.41, 6.642, 20.808], [2.466, 2.703, 24.53], [0.605, 7.994, 20.927], [7.714, 9.1, 24.955], [0.713, 9.101, 24.956], [2.525, 8.235, 19.244], [4.24, 8.021, 21.13], [2.428, 6.902, 20.838], [2.465, 7.953, 24.531], [4.216, 9.098, 24.954], [0.716, 3.851, 24.957], [3.991, 0.241, 21.372], [7.716, 1.408, 24.904], [0.676, 2.837, 21.017], [4.215, 1.407, 24.899], [2.466, 4.176, 23.141], [9.465, 1.454, 22.948], [5.966, 7.952, 24.527], [9.465, 7.952, 24.528], [9.693, 10.245, 16.824], [6.539, 2.186, 17.624], [6.08, 5.44, 15.838], [9.434, 8.722, 17.068], [7.804, 9.86, 14.196], [10.272, 6.268, 12.484], [4.734, 1.372, 12.24], [2.399, 3.795, 15.128], [5.416, 1.636, 16.846], [4.43, 4.631, 14.885], [9.375, 7.795, 15.927], [4.955, 2.722, 14.517], [1.803, 8.039, 16.341], [10.003, 2.539, 18.765], [7.587, 1.084, 18.172], [5.732, 0.348, 19.586], [4.34, 7.741, 17.349], [5.921, 8.757, 13.525], [4.005, 8.661, 12.527], [0.122, 4.572, 14.474], [0.996, 5.057, 16.812], [5.213, 10.472, 14.291], [8.294, 0.734, 13.756], [0.988, 4.029, 15.663], [7.916, 8.057, 20.619], [3.571, 6.316, 15.023], [6.296, 7.025, 17.268], [2.613, 6.67, 17.139], [8.911, 0.566, 12.303], [0.806, 0.312, 21.303]]}, "structure_after_r2SCAN": {"cell_angstrom": [10.5, 10.5, 30.0], "elements": "Si Si Si Si O Si O O O O O O O O Si O Si O O O O Si Si O Si O Si Si O Si O Si O O Si O O Si Si O Si O O O Si O Si O O O O O O O O Si O O O Si O O O O O O Si O O O Si O O O O Hf Hf Hf O O Hf O Hf O Hf O O Hf O O Hf Hf O O Hf Hf O O Hf Hf O O O O Hf O O Hf O Hf O O Hf O O O O O O O Hf O O O O Hf Hf O O O O O Hf Hf O O O O O O O O Hf Hf O P O P O O O O O U O O O O O O O U O O O O P P O O U U O O", "tags": "101101010100101010011001100100000010100100011100110111110010110101011110122222222111122111122121111111221112212121212212111211212211122212122222111111111111111111111111111111", "positions_angstrom": [[5.456, 1.318, 13.663], [0.029, 0.477, 6.034], [4.395, 1.211, 10.682], [1.473, 0.986, 9.702], [0.359, 4.674, 5.394], [10.04, 3.34, 10.466], [9.82, 3.483, 7.416], [9.316, 1.27, 14.501], [0.684, 6.24, 7.604], [6.797, 9.385, 11.651], [0.181, 1.954, 5.382], [3.672, 9.9, 7.686], [0.065, 7.164, 9.981], [10.15, 7.222, 5.405], [4.58, 3.852, 9.326], [7.643, 7.976, 5.483], [10.382, 5.927, 8.972], [6.54, 6.491, 7.281], [8.519, 3.264, 5.114], [4.995, 10.444, 9.876], [1.381, 8.276, 11.989], [5.299, 6.483, 8.293], [2.772, 0.63, 7.084], [3.118, 6.458, 11.262], [8.316, 9.698, 11.233], [7.267, 3.893, 7.336], [9.726, 9.904, 8.554], [3.122, 4.902, 11.621], [4.418, 3.445, 7.785], [9.18, 8.419, 5.91], [9.658, 9.838, 5.234], [4.358, 3.107, 6.214], [4.987, 6.878, 5.203], [2.139, 1.494, 8.312], [0.228, 4.744, 12.807], [1.559, 10.446, 6.242], [0.662, 2.476, 15.863], [0.732, 6.16, 5.974], [6.57, 6.749, 5.693], [5.239, 7.989, 8.899], [3.713, 6.039, 5.865], [9.44, 8.628, 7.529], [3.912, 6.239, 7.469], [5.133, 2.506, 10.026], [4.241, 9.251, 9.081], [0.358, 4.588, 9.787], [8.556, 4.02, 8.291], [9.779, 0.637, 7.478], [7.057, 1.592, 13.53], [6.367, 6.92, 13.015], [2.232, 6.563, 5.472], [4.31, 4.52, 12.674], [5.453, 5.248, 9.355], [9.25, 8.504, 11.75], [8.602, 3.21, 9.693], [0.007, 7.542, 11.565], [7.074, 5.351, 5.043], [8.817, 5.601, 8.614], [9.795, 3.668, 12.039], [9.993, 3.36, 5.805], [0.39, 1.999, 10.306], [2.764, 1.008, 10.693], [3.708, 4.437, 5.517], [0.643, 10.09, 9.388], [3.584, 1.677, 6.126], [1.737, 4.49, 12.332], [7.146, 3.866, 5.711], [3.24, 4.141, 10.194], [3.016, 8.722, 9.991], [8.543, 9.986, 9.655], [2.895, 8.039, 11.455], [5.812, 2.971, 5.481], [6.222, 5.492, 18.678], [1.034, 6.376, 24.53], [8.037, 6.375, 24.523], [4.537, -0.243, 23.053], [6.286, 2.421, 24.153], [8.036, -0.241, 23.054], [6.286, 3.892, 22.761], [9.788, 6.42, 22.568], [9.785, 2.421, 24.16], [6.211, 2.62, 18.458], [4.479, 9.295, 19.405], [9.835, 10.154, 19.158], [1.147, 9.304, 19.316], [6.288, 6.419, 22.568], [9.787, 3.892, 22.769], [4.548, 3.976, 18.95], [4.285, 4.547, 16.86], [4.485, 5.221, 20.69], [7.876, 9.458, 19.101], [8.037, 5.006, 23.05], [8.032, 3.569, 24.581], [1.157, 5.204, 20.881], [1.037, 5.008, 23.056], [9.572, 1.447, 16.606], [11.017, 8.045, 17.686], [6.247, 8.067, 18.747], [0.914, 3.903, 19.027], [2.8, 1.502, 20.436], [8.01, -0.001, 20.916], [8.53, 8.266, 17.46], [2.783, 1.172, 22.571], [2.785, 9.145, 22.769], [9.779, 1.379, 20.381], [2.689, 5.522, 18.715], [7.85, 2.628, 16.463], [1.034, -0.241, 23.056], [6.288, 1.169, 22.57], [6.411, 6.604, 20.439], [2.782, 6.423, 22.572], [6.414, 8.017, 15.618], [4.536, 5.007, 23.052], [2.803, 2.964, 18.873], [4.538, 6.374, 24.526], [4.66, 2.552, 20.494], [9.785, 9.143, 22.764], [4.537, 3.566, 24.579], [2.8, 0.055, 18.962], [6.287, 9.141, 22.764], [6.454, 1.549, 20.497], [8.159, 2.498, 20.483], [7.971, 5.363, 20.98], [1.036, 1.126, 24.531], [9.994, 5.292, 18.881], [9.734, 6.371, 20.463], [2.786, 2.421, 24.156], [0.889, 7.734, 20.53], [8.035, 8.817, 24.581], [1.033, 8.819, 24.582], [2.807, 8.039, 18.935], [4.599, 7.766, 20.716], [2.765, 6.62, 20.499], [2.785, 7.671, 24.157], [4.537, 8.816, 24.58], [1.036, 3.569, 24.583], [4.339, -0.003, 20.991], [8.036, 1.126, 24.53], [0.96, 2.567, 20.616], [4.535, 1.124, 24.525], [2.786, 3.893, 22.767], [9.786, 1.172, 22.574], [6.287, 7.669, 24.153], [9.785, 7.67, 24.154], [10.071, 9.984, 16.462], [6.824, 1.775, 17.259], [6.566, 5.38, 15.643], [9.876, 8.447, 16.633], [7.837, 9.759, 14.078], [10.253, 6.234, 12.479], [4.769, 1.326, 12.235], [2.487, 3.791, 14.837], [5.781, 1.054, 16.515], [4.543, 4.499, 14.78], [9.907, 7.579, 15.452], [4.917, 2.548, 14.565], [2.298, 7.979, 15.757], [10.258, 2.298, 18.403], [7.94, 0.761, 17.855], [6.096, -0.012, 19.225], [4.452, 7.32, 17.177], [5.913, 8.593, 13.437], [4.017, 8.583, 12.471], [0.141, 4.486, 14.435], [1.155, 4.735, 16.744], [5.209, 10.306, 14.206], [8.294, 0.63, 13.613], [1.12, 3.855, 15.477], [8.212, 7.754, 20.246], [3.886, 6.232, 14.812], [6.529, 6.735, 16.997], [2.551, 6.743, 16.992], [8.797, 0.526, 12.13], [1.132, 0.05, 20.944]]}, "run_times": ["melt and quench of 2 cells with the learned potential PET-MAD, 64 runs (174 atoms): 2,369 to 5,615 s each on 4 vCPUs (AMD EPYC, Intel Xeon).", "r²SCAN relaxation, 128 runs (174 atoms): 483 to 8,116 s each on 16 vCPUs (AMD EPYC, Intel Xeon).", "HSE06 single point, 4 runs (174 atoms): 619 to 844 s each on 16 vCPUs (AMD EPYC)."]}